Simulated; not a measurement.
{"material": "amorphous Hf₈₆Mg₁₄ oxide", "family": "amorphous high-κ oxides", "design": {"base": "Hf", "second": "Mg", "second_percent": 14, "third": null, "third_percent": 0, "fourth": null, "fourth_percent": 0, "nitrogen": 0}, "nominal_atomic_percent": {"Hf": 30.07, "Mg": 4.9, "O": 65.03}, "method": "One cell of this glass, which learned potentials quenched from the melt and DFT then relaxed. One cell's values scatter about the glass's. Springs kept the hot anions from pairing. So fast a quench leaves more disorder than a real glass has, and the composition may really crystallise or unmix. VASP then calculated the cells in r²SCAN+rVV10 at one k-point, without spin. A cell counts as relaxed if no force is over 0.15 eV/Å. A learned potential proposes how the ions follow a strain or a field, and directions in which it slides are pinned. That can leave one cell's modulus a fifth too high. The moduli are Voigt's averages, an upper bound. Neighbours are counted within 1.32 times the cation's usual distance to its three nearest anions, and their means are over the cations. The mean bond length averages each kind of bond's median. The formation energy is from the elements' crystals and molecules, whose runs had their own cutoff and k-meshes, with no correction. The electrons' responses are plain r²SCAN's. The spectrum is of independent electrons on a finer mesh, with the empty bands raised by HSE06's shift. Tauc's line is fitted where α is 30,000 to 200,000 per cm, and no gap is given where it ends well below the cells' lowest transitions. The index is at 633 nm, from ε∞ in a finite field, with that spectrum's dispersion.", "check_against_measurements": {"summary": "Against measurements on dense films and bulk glasses of oxides and oxynitrides, this method's mean error, and its root-mean-square error in a change, were: density 1% low and 5% (45 cases); Young's modulus 18% low and 21% (29 cases); index 1% high and 3% (34 cases); dielectric constant κ 3% low and 37% (76 cases); Tauc gap 13% low and 23% (31 cases, and 1 with no value). Over amorphous materials of all sorts, they were 1% high and 2% for 50 bond lengths, and 1% high and 13% for 53 coordination numbers. No formation energy or thermal conductivity was compared.", "properties": {"density": {"bar": "met", "least_change_taken_as_resolved": "12%"}, "Young's modulus": {"bar": "missed, with an error in a change of 21% (23% among films), against a bar of 11% and 64% for predicting no change", "least_change_taken_as_resolved": "26%"}, "refractive index": {"bar": "missed, with an error in a change of 4.1% among films, against a bar of 3.5% and 19% for predicting no change", "least_change_taken_as_resolved": "7%"}, "dielectric constant κ": {"bar": "missed, with an error in a change of 37% (45% among films), against a bar of 15% and 90% for predicting no change", "least_change_taken_as_resolved": "57%"}, "Tauc gap": {"bar": "missed, with an error in a change of 23%, against a bar of 9% and 39% for predicting no change", "least_change_taken_as_resolved": "26%"}, "mean bond length": {"bar": "missed, with an error in a change of 2.7% among films, against a bar of 2% and 22% for predicting no change", "least_change_taken_as_resolved": "4%"}, "mean coordination number": {"bar": "missed, with an error in a change of 13% (15% among films), against a bar of 10% and 69% for predicting no change", "least_change_taken_as_resolved": "17%"}}}, "atoms_in_the_cell": {"Hf": 30, "Mg": 5, "O": 65}, "density_g_per_cm3": 9.019, "youngs_modulus_gpa": 170.323, "mean_coordination": 6.257, "mean_bond_length_angstrom": 2.096, "formation_energy_ev_per_atom": -3.672, "static_dielectric_constant": 17.863, "refractive_index": 2.064, "tauc_gap_ev": 5.489, "bulk_modulus_gpa": 157.63, "shear_modulus_gpa": 64.52, "electronic_dielectric_constant": 4.141, "hse06_gap_between_levels_at_gamma_ev": 5.024, "failures": [], "structure_from_the_learned_potential": {"cubic_cell_side_angstrom": 10.66, "positions_angstrom": {"Hf": [[0.364, 5.467, 3.778], [0.431, 8.83, 5.73], [9.195, 2.92, 3.925], [0.885, 4.936, 0.381], [4.877, 2.164, 10.528], [4.127, 0.075, 2.277], [2.371, 0.45, 8.145], [3.906, 3.25, 7.475], [6.394, 2.448, 2.861], [6.321, 0.14, 8.189], [7.719, 7.343, 3.787], [7.928, 4.876, 0.792], [3.854, 0.012, 5.311], [1.47, 2.267, 2.01], [8.965, 8.792, 8.796], [7.195, 9.854, 0.997], [3.948, 5.746, 9.418], [1.213, 9.673, 0.05], [9.078, 5.982, 6.337], [2.511, 6.027, 5.935], [0.202, 3.592, 7.488], [5.921, 4.683, 5.214], [9.217, 0.76, 6.774], [4.385, 8.519, 10.519], [7.443, 3.629, 8.646], [5.706, 7.907, 6.753], [9.808, 1.594, 10.297], [4.297, 5.167, 2.093], [9.887, 10.495, 2.915], [1.807, 8.141, 2.794]], "Mg": [[9.647, 7.455, 0.968], [4.754, 7.783, 3.792], [3.263, 3.058, 4.474], [0.781, 6.8, 8.623], [7.216, 10.466, 4.585]], "O": [[2.228, 6.366, 10.168], [5.376, 0.626, 3.899], [0.626, 2.904, 0.197], [10.2, 9.713, 7.357], [2.871, 1.43, 3.348], [0.552, 4.803, 8.997], [8.074, 1.226, 3.436], [2.883, 9.519, 9.415], [9.438, 7.54, 4.937], [7.256, 0.74, 6.475], [8.791, 0.428, 0.992], [0.111, 8.893, 1.709], [5.901, 3.859, 7.269], [9.392, 10.302, 5.023], [0.746, 6.464, 2.037], [5.879, 0.992, 1.389], [1.899, 2.453, 7.678], [5.972, 6.105, 3.591], [0.04, 1.627, 3.368], [3.829, 1.859, 5.959], [1.377, 7.184, 4.543], [2.852, 9.159, 1.241], [8.142, 8.452, 10.631], [8.792, 4.34, 7.387], [7.112, 3.217, 4.717], [4.744, 6.49, 0.514], [4.748, 7.438, 8.638], [4.148, 3.747, 9.514], [0.621, 0.592, 1.225], [7.984, 3.553, 2.309], [9.675, 5.623, 0.232], [0.116, 3.898, 2.537], [4.195, 1.278, 8.57], [4.914, 9.857, 6.821], [6.355, 8.602, 4.812], [1.523, 7.559, 6.978], [5.762, 9.858, 9.985], [3.393, 6.765, 2.829], [0.76, 0.449, 9.351], [6.473, 1.909, 9.254], [2.663, 4.149, 1.501], [3.504, 9.358, 3.767], [9.94, 2.431, 5.807], [3.306, 1.282, 0.79], [8.537, 3.185, 10.392], [5.364, 9.036, 1.705], [4.004, 4.425, 5.756], [8.038, 9.198, 2.814], [8.171, 6.546, 2.054], [5.639, 3.634, 1.133], [4.191, 7.122, 5.669], [0.071, 8.288, 9.845], [7.164, 8.824, 7.78], [9.124, 4.998, 4.405], [6.871, 5.129, 9.734], [4.867, 3.712, 3.522], [0.876, 9.603, 3.912], [2.005, 4.572, 4.377], [0.375, 5.221, 6.195], [8.366, 0.124, 8.889], [7.02, 6.315, 6.045], [9.499, 7.091, 7.875], [2.086, 10.286, 6.333], [9.68, 2.147, 8.313], [2.933, 5.159, 7.754]]}}, "structure_relaxed_by_dft": {"cubic_cell_side_angstrom": 10.626, "positions_angstrom": {"Hf": [[0.354, 5.467, 3.761], [0.43, 8.813, 5.714], [9.173, 2.923, 3.913], [0.882, 4.928, 0.383], [4.868, 2.154, 10.493], [4.118, 0.064, 2.261], [2.36, 0.434, 8.116], [3.882, 3.239, 7.457], [6.385, 2.43, 2.855], [6.278, 0.137, 8.159], [7.695, 7.301, 3.78], [7.86, 4.866, 0.786], [3.829, 0.015, 5.272], [1.48, 2.264, 2.005], [8.929, 8.766, 8.767], [7.17, 9.809, 1.009], [3.945, 5.72, 9.387], [1.207, 9.648, 0.05], [9.046, 5.971, 6.309], [2.506, 6.008, 5.902], [0.203, 3.59, 7.451], [5.902, 4.643, 5.213], [9.181, 0.762, 6.769], [4.373, 8.467, 10.49], [7.442, 3.595, 8.611], [5.679, 7.881, 6.727], [9.773, 1.594, 10.273], [4.294, 5.15, 2.12], [9.859, 10.469, 2.909], [1.801, 8.127, 2.786]], "Mg": [[9.615, 7.427, 0.951], [4.752, 7.765, 3.755], [3.247, 3.038, 4.471], [0.784, 6.795, 8.606], [7.208, 10.427, 4.575]], "O": [[2.231, 6.372, 10.142], [5.37, 0.609, 3.885], [0.624, 2.898, 0.202], [10.182, 9.692, 7.347], [2.869, 1.403, 3.36], [0.548, 4.803, 8.963], [8.062, 1.219, 3.418], [2.872, 9.486, 9.381], [9.421, 7.522, 4.91], [7.22, 0.747, 6.457], [8.764, 0.418, 0.989], [0.102, 8.867, 1.708], [5.888, 3.831, 7.239], [9.357, 10.27, 5.018], [0.745, 6.448, 2.016], [5.862, 0.98, 1.379], [1.889, 2.439, 7.648], [5.934, 6.063, 3.559], [0.047, 1.631, 3.363], [3.822, 1.847, 5.951], [1.369, 7.169, 4.527], [2.846, 9.132, 1.236], [8.104, 8.418, 10.596], [8.772, 4.334, 7.352], [7.103, 3.187, 4.71], [4.736, 6.45, 0.523], [4.75, 7.409, 8.607], [4.133, 3.726, 9.488], [0.622, 0.592, 1.228], [7.961, 3.556, 2.312], [9.63, 5.587, 0.237], [0.114, 3.894, 2.532], [4.187, 1.264, 8.554], [4.879, 9.824, 6.796], [6.338, 8.572, 4.792], [1.531, 7.536, 6.959], [5.737, 9.824, 9.958], [3.373, 6.746, 2.82], [0.749, 0.457, 9.315], [6.462, 1.894, 9.233], [2.659, 4.128, 1.496], [3.485, 9.317, 3.749], [9.916, 2.422, 5.794], [3.287, 1.28, 0.795], [8.499, 3.177, 10.376], [5.346, 8.979, 1.718], [3.981, 4.406, 5.744], [8.009, 9.168, 2.818], [8.121, 6.537, 2.028], [5.645, 3.626, 1.136], [4.182, 7.097, 5.631], [0.061, 8.259, 9.824], [7.14, 8.799, 7.746], [9.065, 5.014, 4.372], [6.834, 5.11, 9.668], [4.856, 3.674, 3.527], [0.88, 9.593, 3.902], [2.015, 4.564, 4.334], [0.376, 5.201, 6.14], [8.345, 0.131, 8.857], [6.998, 6.294, 6.004], [9.488, 7.085, 7.831], [2.068, 10.255, 6.3], [9.621, 2.171, 8.297], [2.922, 5.145, 7.735]]}}, "run_times": ["melt and quench on the learned potential PET-MAD-S 1.6 (with VASP's single points, to correct its pressure), 6 runs (100 atoms): 4,828 to 10,140 s each on 4 vCPUs (AMD EPYC).", "r²SCAN+rVV10 relaxation in VASP, 6 runs (100 atoms): 298 to 549 s each on 16 vCPUs (AMD EPYC, Intel Xeon).", "r²SCAN response to a field in VASP, 4 runs (100 atoms): 741 to 1,797 s each on 16 vCPUs (AMD EPYC, Intel Xeon).", "r²SCAN+rVV10 force constants in VASP, 4 runs (100 atoms): 545 to 769 s each on 16 vCPUs (AMD EPYC, Intel Xeon).", "r²SCAN+rVV10 elastic constants in VASP, 6 runs (100 atoms): 871 to 1,146 s each on 16 vCPUs (AMD EPYC, Intel Xeon).", "HSE06 levels in VASP, 4 runs (100 atoms): 164 to 418 s each on 16 vCPUs (AMD EPYC, Intel Xeon).", "r²SCAN optical spectrum in VASP, 4 runs (100 atoms): 680 to 779 s each on 16 vCPUs (AMD EPYC)."]}